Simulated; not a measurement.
{"formula": "CsPrS2", "space_group": "P6_3/mmc", "property": "orbital make-up of the electronic states", "method": {"name": "r²SCAN+rVV10, with Löwdin's projections of the states", "program": "our DFT code", "known_error": "In our tests on 61 crystals, our DFT code and VASP agreed within 0.05 eV on a centre and 1 point on a share nine times in ten, but another choice of orbitals often changes a share by 10 to 60% of itself, and typically moves a centre by 0.1 eV, or by 0.3 for an early metal's d and 0.7 for a metal's p."}, "notes": ["Our DFT code projects the states on free atoms' orbitals, made orthogonal by Löwdin's method, and our own script averages over energy, so counts and shares are approximate.", "A shell's centre is the mean energy of the middle 80% of its filled states, over all its element's atoms, and its marks are the means around their 10% and 90% points. Its count includes its share of the bonds, so a formally empty shell has one too.", "Energies are from the valence-band top, and states are counted down to −17 eV. A shell may have gaps between its marks, so its centre is a mean and needn't be a level. Weight in a distant band can pull a mark far out, and the centre too.", "The shares of the highest filled and the lowest empty state are means over any states that are degenerate with them. Those within 0.3 eV can differ, since a flatter band nearby can outweigh that state.", "The rest of the states lies in shells that aren't named, such as most elements' outer s, or in no orbital, as between the atoms. Most metals' empty p shells aren't projected on, so their neighbours' counts and shares take in part of that weight.", "The empty d shell of Cs isn't projected on, so the other atoms' shares take in part of that weight.", "The d shell of Pr is wide enough to take in part of the neighbours' states, so its weight in the filled states can be too high.", "These states are calculated without spin–orbit coupling, which would split Cs 5p.", "The remaining notes are on the crystal's structure and ground state.", "Pr is calculated as trivalent, with its 4f electrons held in the core, so their moment and levels are left out. Its PAW file is pslibrary's, regenerated with an added f projector that was set by agreement with VASP.", "The gap in r²SCAN+rVV10 is usually too narrow, but the 4f levels that are left out, above all Pr's and Tb's, can really lie inside a wide gap, and make the real one narrower still."], "structure": {"cell": {"a": 4.24, "c": 16.103}, "sites": [["Cs", "2c", "1/3", "2/3", 0.25], ["Pr", "2a", 0, 0, 0], ["S", "4f", "1/3", "2/3", 0.5953]], "relaxed_in": "r²SCAN+rVV10", "starting_structure": "a calculated one from the Materials Project"}, "values": {"filled_shells": {"Cs 5p": {"electrons_per_atom": 6.0, "centre_eV": -7.65, "lower_mark_eV": -8.1, "upper_mark_eV": -7.4}, "Pr 5d": {"electrons_per_atom": 1.7, "centre_eV": null, "lower_mark_eV": null, "upper_mark_eV": -0.8}, "S 3p": {"electrons_per_atom": 4.9, "centre_eV": -1.08, "lower_mark_eV": -2.0, "upper_mark_eV": -0.3}}, "shares_within_0.3_eV_of_the_valence_band_top_percent": {"S 3p": 94, "Pr 5d": 2, "the rest": 4}, "shares_within_0.3_eV_of_the_conduction_band_bottom_percent": {"Pr 5d": 69, "S 3p": 7, "the rest": 24}, "shares_of_the_highest_filled_state_percent": {"S 3p": 98, "the rest": 2}, "shares_of_the_lowest_empty_state_percent": {"Pr 5d": 69, "S 3p": 5, "the rest": 26}}, "ground_state": {"method": "r²SCAN+rVV10", "program": "our DFT code", "energy_above_hull_meV_per_atom": 0, "magnetic_order_without_4f_moments": "none"}, "notes_on_the_results": {"notes": ["Part of Pr 5d lies far down, among the s bands, which pull its lower mark down to −10.3 eV, and can pull its centre too, which comes out at −2.29 eV, so neither is given as a value.", "The highest energy at which Cs 5p holds most of the states is −7.27 eV, and the next band begins 4.75 eV above that."]}, "run_times": {"this_property": ["Our DFT code, r²SCAN+rVV10 single point with density of states (8 atoms, 147 k-points, 900-point k-mesh for the density of states): 11 s on 16 vCPUs (AMD EPYC)."]}}